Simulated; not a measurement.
{"material": "Pt₃In on AlGaAs₂(110)", "family": "metallic compounds on III–V and II–VI semiconductors", "design": {"semiconductor": "AlGaAs2", "face": "(110)", "contact": "Pt3In"}, "name": "Pt₃In on AlGaAs₂(110)", "semiconductor": "AlGaAs2", "semiconductor_face": "(110)", "contact": "Pt3In", "contact_structure": "relaxed from COD 9009698", "contact_space_group": "Pm-3m", "spin": "none, so any magnetic order is left out", "terminating_element": null, "segregated_element": null, "method": "Periodic cells of alternating semiconductor and contact, each with two interfaces and its own orientation of the contact, which takes the strain. The learned potential PET-MAD chose each cell's endings and arrangement. Our DFT code then relaxed all but the semiconductor's middle in r²SCAN (PAW, 480 eV). A barrier joins r²SCAN's Fermi level to the bulk's HSE06 band edges through the electrostatic potential in that middle, with spin–orbit coupling in the valence edge. It and the interface energy are means of the cell's two interfaces. The interface energy is against the bulk semiconductor and the strained contact, whose strain energy is the learned potential's, at the chemical potentials given, which are in the middle of any range that is left free, and against the pure element for any added atoms. That with no reservoir has each cell at the potentials that favour it least, of those that the two crystals allow with the difference between the two mixed elements held as given. A relaxation has settled once its forces are under 0.12 eV/Å and the next step promises under 0.03 eV, or once they are under 0.35 eV/Å and two steps have gained under 0.03 eV.", "check_against_measurements": {"summary": "This method failed its comparison with measurements on such contacts. Against 47 published barriers of cleanly laid contacts on III–V crystals, nearly all pure metals and two on an antimony-covered face, it was 0.30 eV off (root mean square), and 0.19 eV too low on average. The difference between two contacts on one crystal was 0.22 eV off, which is worse than the 0.17 eV of predicting none, though the difference between two semiconductors under one metal did beat that. These compounds, the ordered alloys and interface energies are unchecked. So these values are this method's, and aren't known to be a real contact's.", "properties": {}}, "notes": ["arsenic's chemical potential is against its layers as r²SCAN relaxed them, which lie much further apart than in grey arsenic", "every interface is clean and at 0 K; the search lets the outer 3 to 4 Å of each crystal mix, which for a reactive metal can take up most or all of the contact, as that may be only 11 Å thick", "the search is short and can miss the lowest arrangement, and the barriers have no image lowering or band bending", "the k-mesh is shifted to leave out the zone's centre, so states at a band's very edge aren't sampled; a negative barrier means that the Fermi level lies in the band, and its size is rough", "VASP supplied the band edges' small steps from the k-mesh to the true extrema, and the spin–orbit shift", "the two mixed elements' chemical potentials differ as the energies of formation of AlAs and GaAs do, or as nearly as the contact allows", "AlGaAs₂ is an ordered crystal, which stands for the alloy with equal parts", "a parent compound's calculated gap is 0.2 to 0.4 eV too narrow, so this crystal's is probably narrower than the real alloy's"], "caution": "Some of these results are doubtful; see the notes after them.", "electron_barrier_eV": 0.87, "hole_barrier_eV": 0.87, "hse06_band_gap_eV": 1.74, "interface_energy_J_per_m2": -0.11, "interface_energy_with_no_reservoir_J_per_m2": 0.24, "values_are": "means over the cells", "cells_without_a_result": 0, "barrier_standard_error_eV": 0.1, "barrier_standard_error_is": "from the 0.14 eV by which such a contact's cells usually scatter", "chemical_potentials_against_the_elements_eV": {"Al": -0.79, "Ga": -0.45, "As": -0.45, "Pt": -0.29, "In": -0.87}, "cells": [{"contact_face": "(110)", "contact_strains_percent": [0.0, -0.2], "area_angstrom2": 45.5, "formula": "Al16As25Ga12In8Pt28", "electron_barrier_eV": 0.96, "hole_barrier_eV": 0.78, "interface_energy_J_per_m2": -0.18, "rough_electron_barriers_at_the_semiconductors_upper_and_lower_faces_from_the_field_in_its_middle_eV": [0.84, 1.08], "k_mesh": [4, 4, 1], "largest_force_eV_per_angstrom": 0.062, "relaxation_settled": true, "thickest_mixed_layer_angstrom": 2.1, "contact_atoms": 36, "contact_atoms_over_3.6_angstrom_from_the_semiconductors": 17, "structure_from_the_learned_potential": {"lattice_angstrom": [[4.015, 5.667, 0.0], [-4.015, 5.667, 0.0], [-0.005, -3.795, 38.893]], "species": ["Pt", "Pt", "Pt", "Pt", "Pt", "Pt", "In", "In", "Pt", "Pt", "Pt", "Pt", "Al", "Al", "As", "As", "As", "As", "Ga", "Ga", "Al", "Al", "As", "As", "Ga", "As", "Ga", "As", "Al", "Al", "As", "As", "Ga", "As", "Ga", "As", "Al", "Al", "As", "As", "Ga", "As", "Ga", "As", "Al", "Al", "As", "As", "Ga", "As", "Ga", "As", "As", "As", "Al", "Al", "Ga", "Ga", "As", "As", "As", "Pt", "Pt", "Pt", "Al", "Al", "Pt", "Al", "Al", "Pt", "Pt", "In", "In", "Pt", "Pt", "Pt", "Pt", "Pt", "Pt", "In", "In", "Pt", "Pt", "Pt", "Pt", "Pt", "Pt", "In", "In"], "cartesian_positions_angstrom": [[0.006, 0.337, -16.611], [0.005, 6.005, -16.621], [0.006, 8.853, -16.608], [0.004, 3.182, -16.62], [-2.001, 7.411, -15.219], [2.014, 7.46, -15.214], [2.009, 4.588, -15.217], [-2.0, 4.596, -15.099], [-0.011, 0.383, -13.72], [0.019, 6.049, -13.722], [-0.012, 3.095, -13.663], [0.018, 8.761, -13.662], [-2.003, 7.372, -12.716], [2.012, 7.493, -12.675], [0.729, 4.585, -11.943], [-0.716, 10.251, -11.942], [-2.003, 7.032, -10.179], [2.011, 7.226, -10.103], [0.056, 5.732, -9.865], [-0.049, 11.4, -9.864], [-2.005, 8.437, -8.097], [2.009, 8.527, -8.037], [0.029, 4.21, -7.98], [-0.025, 9.877, -7.981], [4.015, 5.667, -6.022], [-2.007, 7.089, -6.022], [0.0, 5.667, -6.022], [2.007, 7.089, -6.022], [2.007, 2.833, -4.015], [2.007, 8.5, -4.015], [0.0, 9.911, -4.015], [0.0, 4.245, -4.015], [4.015, 5.667, -2.007], [-2.007, 7.089, -2.007], [0.0, 5.667, -2.007], [2.007, 7.089, -2.007], [-2.007, 8.5, 0.0], [2.007, 8.5, 0.0], [0.0, 9.911, 0.0], [0.0, 4.245, 0.0], [4.015, 5.667, 2.007], [-2.007, 7.089, 2.007], [0.0, 5.667, 2.007], [2.007, 7.089, 2.007], [-2.007, 8.5, 4.015], [2.007, 8.5, 4.015], [0.0, 9.911, 4.015], [0.0, 4.245, 4.015], [4.015, 5.667, 6.022], [-2.007, 7.089, 6.022], [0.0, 5.667, 6.022], [2.007, 7.089, 6.022], [-0.003, 9.868, 7.941], [-0.002, 4.243, 8.045], [2.023, 8.491, 8.056], [-2.027, 8.49, 8.056], [-0.002, 11.371, 9.832], [-0.001, 5.586, 10.097], [2.008, 7.108, 10.162], [-2.01, 7.105, 10.162], [-0.008, 9.502, 11.496], [0.001, 4.039, 11.996], [1.793, 8.076, 12.533], [-1.802, 8.067, 12.532], [1.766, 5.525, 12.627], [-1.768, 5.519, 12.628], [-0.002, 10.568, 13.657], [-0.002, 1.808, 13.656], [-0.002, 7.343, 14.142], [-2.073, 6.46, 14.987], [2.07, 6.46, 14.986], [-1.939, 3.697, 15.218], [1.934, 3.696, 15.215], [-0.002, 2.261, 16.473], [0.001, 5.112, 16.561], [0.001, 7.916, 16.548], [-0.004, 10.734, 16.564], [2.005, 3.638, 18.004], [-2.007, 3.641, 18.005], [-2.017, 6.486, 17.978], [2.016, 6.487, 17.987], [0.004, 5.061, 19.432], [-0.005, 10.728, 19.413], [0.002, 7.884, 19.44], [-0.004, 2.217, 19.41], [-2.009, 6.472, 20.838], [2.008, 6.472, 20.868], [-2.004, 3.642, 20.834], [2.005, 3.638, 20.837]]}, "structure_relaxed_in_r2scan": {"lattice_angstrom": [[4.015, 5.667, 0.0], [-4.015, 5.667, 0.0], [-0.003, -3.8, 38.897]], "species": ["Pt", "Pt", "Pt", "Pt", "Pt", "Pt", "In", "In", "Pt", "Pt", "Pt", "Pt", "Al", "Al", "As", "As", "As", "As", "Ga", "Ga", "Al", "Al", "As", "As", "Ga", "As", "Ga", "As", "Al", "Al", "As", "As", "Ga", "As", "Ga", "As", "Al", "Al", "As", "As", "Ga", "As", "Ga", "As", "Al", "Al", "As", "As", "Ga", "As", "Ga", "As", "As", "As", "Al", "Al", "Ga", "Ga", "As", "As", "As", "Pt", "Pt", "Pt", "Al", "Al", "Pt", "Al", "Al", "Pt", "Pt", "In", "In", "Pt", "Pt", "Pt", "Pt", "Pt", "Pt", "In", "In", "Pt", "Pt", "Pt", "Pt", "Pt", "Pt", "In", "In"], "cartesian_positions_angstrom": [[-0.004, 0.343, -16.598], [0.012, 6.007, -16.61], [-0.0, 8.864, -16.6], [0.005, 3.194, -16.624], [-2.005, 7.406, -15.273], [2.011, 7.474, -15.267], [2.006, 4.587, -15.199], [-2.003, 4.597, -15.074], [-0.034, 0.389, -13.709], [0.039, 6.057, -13.714], [0.005, 3.094, -13.664], [-0.002, 8.762, -13.661], [-2.004, 7.321, -12.737], [2.009, 7.526, -12.687], [0.726, 4.582, -11.934], [-0.721, 10.247, -11.93], [-2.006, 7.027, -10.185], [2.008, 7.243, -10.102], [0.057, 5.74, -9.858], [-0.055, 11.407, -9.856], [-2.006, 8.436, -8.105], [2.008, 8.531, -8.036], [0.029, 4.216, -7.976], [-0.027, 9.883, -7.975], [4.015, 5.667, -6.022], [-2.007, 7.089, -6.022], [0.0, 5.667, -6.022], [2.007, 7.089, -6.022], [2.007, 2.833, -4.015], [2.007, 8.5, -4.015], [0.0, 9.911, -4.015], [0.0, 4.245, -4.015], [4.015, 5.667, -2.007], [-2.007, 7.089, -2.007], [0.0, 5.667, -2.007], [2.007, 7.089, -2.007], [-2.007, 8.5, 0.0], [2.007, 8.5, 0.0], [0.0, 9.911, 0.0], [0.0, 4.245, 0.0], [4.015, 5.667, 2.007], [-2.007, 7.089, 2.007], [0.0, 5.667, 2.007], [2.007, 7.089, 2.007], [-2.007, 8.5, 4.015], [2.007, 8.5, 4.015], [0.0, 9.911, 4.015], [0.0, 4.245, 4.015], [4.015, 5.667, 6.022], [-2.007, 7.089, 6.022], [0.0, 5.667, 6.022], [2.007, 7.089, 6.022], [-0.007, 9.881, 7.944], [-0.002, 4.245, 8.03], [2.022, 8.498, 8.058], [-2.031, 8.491, 8.061], [-0.015, 11.395, 9.828], [-0.006, 5.572, 10.112], [1.99, 7.111, 10.131], [-2.01, 7.094, 10.128], [-0.039, 9.569, 11.518], [0.018, 4.036, 12.022], [1.777, 8.071, 12.493], [-1.793, 8.029, 12.5], [1.775, 5.523, 12.649], [-1.755, 5.496, 12.653], [0.011, 10.604, 13.668], [-0.008, 1.842, 13.652], [0.003, 7.254, 14.125], [-2.086, 6.465, 15.006], [2.088, 6.454, 15.01], [-1.946, 3.676, 15.2], [1.944, 3.677, 15.189], [0.002, 2.272, 16.486], [-0.003, 5.1, 16.556], [-0.0, 7.907, 16.54], [0.003, 10.725, 16.561], [2.01, 3.635, 18.003], [-2.005, 3.631, 18.005], [-2.014, 6.481, 17.984], [2.016, 6.481, 17.996], [0.004, 5.053, 19.422], [0.002, 10.735, 19.4], [0.004, 7.898, 19.432], [0.002, 2.226, 19.408], [-2.004, 6.478, 20.845], [2.007, 6.481, 20.868], [-2.003, 3.64, 20.83], [2.007, 3.645, 20.833]]}}, {"contact_face": "(100)", "contact_strains_percent": [6.1, -0.2], "area_angstrom2": 68.3, "formula": "Al21As39Ga18In12Pt44", "electron_barrier_eV": 0.78, "hole_barrier_eV": 0.96, "interface_energy_J_per_m2": -0.04, "k_mesh": [6, 2, 1], "largest_force_eV_per_angstrom": 0.043, "relaxation_settled": true, "thickest_mixed_layer_angstrom": 0.0, "contact_atoms": 56, "contact_atoms_over_3.6_angstrom_from_the_semiconductors": 32, "structure_from_the_learned_potential": {"lattice_angstrom": [[0.0, 5.667, 0.0], [-12.044, 0.0, 0.0], [4.005, 0.001, 39.533]], "species": ["Pt", "In", "In", "In", "Pt", "Pt", "In", "Pt", "Pt", "Pt", "Pt", "Pt", "Pt", "Pt", "Pt", "Pt", "As", "Al", "Al", "Al", "As", "As", "As", "As", "Ga", "As", "Ga", "Ga", "Al", "Al", "Al", "As", "As", "As", "Ga", "As", "Ga", "As", "Ga", "As", "Al", "Al", "Al", "As", "As", "As", "Ga", "As", "Ga", "As", "Ga", "As", "Al", "Al", "Al", "As", "As", "As", "Ga", "As", "Ga", "As", "Ga", "As", "Al", "Al", "Al", "As", "As", "As", "Ga", "As", "Ga", "As", "Ga", "As", "As", "As", "As", "Al", "Al", "Al", "Ga", "Ga", "As", "Ga", "As", "As", "As", "As", "Al", "Al", "Al", "As", "Pt", "Pt", "Pt", "Pt", "Pt", "Pt", "Pt", "Pt", "Pt", "In", "Pt", "Pt", "In", "In", "In", "Pt", "Pt", "Pt", "Pt", "Pt", "Pt", "Pt", "Pt", "Pt", "In", "In", "In", "In", "Pt", "Pt", "Pt", "Pt", "Pt", "Pt", "Pt", "Pt", "Pt", "Pt", "Pt", "Pt"], "cartesian_positions_angstrom": [[-4.004, 4.714, -16.152], [-4.007, 1.899, -16.057], [-7.042, 4.712, -15.904], [-0.976, 4.711, -15.904], [-7.058, 1.894, -15.869], [-0.956, 1.892, -15.867], [-10.031, 1.881, -15.753], [-10.029, 4.7, -15.697], [-2.598, 0.466, -14.066], [-5.422, 0.465, -14.071], [-5.417, 3.304, -14.02], [-2.604, 3.304, -14.019], [-8.306, 0.47, -13.755], [-11.756, 0.471, -13.756], [-8.284, 3.233, -13.73], [-11.783, 3.234, -13.729], [-4.011, 4.762, -12.583], [-10.032, 1.86, -12.551], [-6.625, 1.868, -12.476], [-1.393, 1.868, -12.475], [-8.804, 4.678, -11.911], [-11.252, 4.678, -11.912], [-1.962, 1.399, -10.118], [-6.056, 1.4, -10.118], [-4.011, 5.64, -10.184], [-10.032, 1.558, -10.021], [-11.981, 5.726, -9.809], [-8.082, 5.728, -9.807], [-5.996, 2.805, -8.066], [-2.028, 2.805, -8.066], [-10.036, 2.868, -7.984], [-4.012, 4.246, -8.117], [-8.008, 4.2, -7.959], [-0.018, 4.201, -7.959], [-8.029, 0.0, -6.022], [-10.037, 1.422, -6.022], [-4.015, 0.0, -6.022], [-6.022, 1.422, -6.022], [0.0, 0.0, -6.022], [-2.007, 1.422, -6.022], [-10.037, 2.833, -4.015], [-6.022, 2.833, -4.015], [-2.007, 2.833, -4.015], [-8.029, 4.245, -4.015], [-4.015, 4.245, -4.015], [0.0, 4.245, -4.015], [-8.029, 0.0, -2.007], [-10.037, 1.422, -2.007], [-4.015, 0.0, -2.007], [-6.022, 1.422, -2.007], [0.0, 0.0, -2.007], [-2.007, 1.422, -2.007], [-10.037, 2.833, 0.0], [-6.022, 2.833, 0.0], [-2.007, 2.833, 0.0], [-8.029, 4.245, 0.0], [-4.015, 4.245, 0.0], [0.0, 4.245, 0.0], [-8.029, 0.0, 2.007], [-10.037, 1.422, 2.007], [-4.015, 0.0, 2.007], [-6.022, 1.422, 2.007], [0.0, 0.0, 2.007], [-2.007, 1.422, 2.007], [-10.037, 2.833, 4.015], [-6.022, 2.833, 4.015], [-2.007, 2.833, 4.015], [-8.029, 4.245, 4.015], [-4.015, 4.245, 4.015], [0.0, 4.245, 4.015], [-8.029, 0.0, 6.022], [-10.037, 1.422, 6.022], [-4.015, 0.0, 6.022], [-6.022, 1.422, 6.022], [0.0, 0.0, 6.022], [-2.007, 1.422, 6.022], [-3.999, 4.201, 7.958], [-8.052, 4.203, 7.961], [-0.005, 4.246, 8.116], [-6.026, 2.869, 7.983], [-10.064, 2.808, 8.063], [-1.988, 2.805, 8.064], [-4.074, 5.728, 9.805], [-7.973, 5.73, 9.808], [-6.023, 1.559, 10.022], [-12.046, 5.638, 10.184], [-9.999, 1.399, 10.115], [-2.047, 1.397, 10.116], [-7.247, 4.684, 11.913], [-4.798, 4.687, 11.914], [-9.435, 1.87, 12.473], [-2.616, 1.87, 12.474], [-6.025, 1.869, 12.554], [-12.048, 4.764, 12.583], [-4.272, 3.237, 13.727], [-7.783, 3.238, 13.729], [-7.753, 0.478, 13.754], [-4.3, 0.478, 13.758], [-10.644, 3.308, 14.015], [-1.41, 3.306, 14.02], [-1.415, 0.468, 14.067], [-10.638, 0.47, 14.067], [-6.024, 4.702, 15.695], [-6.027, 1.885, 15.748], [-8.999, 1.896, 15.87], [-3.051, 1.897, 15.871], [-9.013, 4.714, 15.901], [-3.037, 4.716, 15.901], [-12.045, 1.902, 16.057], [-12.043, 4.716, 16.155], [-4.59, 0.47, 17.753], [-1.618, 3.3, 17.911], [-10.433, 0.48, 17.902], [-7.461, 3.302, 17.767], [-1.616, 0.482, 17.9], [-10.431, 3.299, 17.915], [-7.462, 0.47, 17.753], [-4.59, 3.304, 17.767], [-3.15, 4.728, 19.765], [-12.048, 1.89, 19.765], [-8.898, 4.727, 19.765], [-6.024, 1.887, 19.764], [-3.155, 1.887, 19.765], [-12.048, 4.729, 19.766], [-8.892, 1.885, 19.766], [-6.024, 4.729, 19.766], [-4.588, 0.47, 21.776], [-1.618, 3.299, 21.621], [-10.434, 0.48, 21.63], [-7.461, 3.301, 21.763], [-1.615, 0.482, 21.632], [-10.432, 3.298, 21.619], [-7.462, 0.469, 21.776], [-4.59, 3.303, 21.764]]}, "structure_relaxed_in_r2scan": {"lattice_angstrom": [[0.0, 5.667, 0.0], [-12.044, 0.0, 0.0], [4.006, 0.001, 39.43]], "species": ["Pt", "In", "In", "In", "Pt", "Pt", "In", "Pt", "Pt", "Pt", "Pt", "Pt", "Pt", "Pt", "Pt", "Pt", "As", "Al", "Al", "Al", "As", "As", "As", "As", "Ga", "As", "Ga", "Ga", "Al", "Al", "Al", "As", "As", "As", "Ga", "As", "Ga", "As", "Ga", "As", "Al", "Al", "Al", "As", "As", "As", "Ga", "As", "Ga", "As", "Ga", "As", "Al", "Al", "Al", "As", "As", "As", "Ga", "As", "Ga", "As", "Ga", "As", "Al", "Al", "Al", "As", "As", "As", "Ga", "As", "Ga", "As", "Ga", "As", "As", "As", "As", "Al", "Al", "Al", "Ga", "Ga", "As", "Ga", "As", "As", "As", "As", "Al", "Al", "Al", "As", "Pt", "Pt", "Pt", "Pt", "Pt", "Pt", "Pt", "Pt", "Pt", "In", "Pt", "Pt", "In", "In", "In", "Pt", "Pt", "Pt", "Pt", "Pt", "Pt", "Pt", "Pt", "Pt", "In", "In", "In", "In", "Pt", "Pt", "Pt", "Pt", "Pt", "Pt", "Pt", "Pt", "Pt", "Pt", "Pt", "Pt"], "cartesian_positions_angstrom": [[-4.01, 4.714, -16.179], [-4.01, 1.9, -16.077], [-7.022, 4.707, -15.877], [-0.998, 4.707, -15.877], [-7.069, 1.894, -15.865], [-0.953, 1.894, -15.865], [-10.032, 1.878, -15.728], [-10.032, 4.7, -15.696], [-2.617, 0.486, -14.079], [-5.403, 0.486, -14.08], [-5.399, 3.303, -14.033], [-2.622, 3.303, -14.033], [-8.262, 0.482, -13.735], [-11.803, 0.482, -13.735], [-8.261, 3.229, -13.702], [-11.804, 3.229, -13.703], [-4.011, 4.748, -12.611], [-10.032, 1.857, -12.584], [-6.562, 1.883, -12.479], [-1.458, 1.883, -12.479], [-8.8, 4.691, -11.916], [-11.266, 4.691, -11.917], [-1.973, 1.397, -10.108], [-6.05, 1.397, -10.108], [-4.012, 5.625, -10.204], [-10.034, 1.561, -10.03], [-11.987, 5.74, -9.806], [-8.08, 5.741, -9.806], [-5.995, 2.81, -8.075], [-2.031, 2.81, -8.075], [-10.035, 2.868, -7.996], [-4.013, 4.257, -8.11], [-8.01, 4.206, -7.953], [-0.016, 4.206, -7.953], [-8.029, 0.0, -6.022], [-10.037, 1.422, -6.022], [-4.015, 0.0, -6.022], [-6.022, 1.422, -6.022], [0.0, 0.0, -6.022], [-2.007, 1.422, -6.022], [-10.037, 2.833, -4.015], [-6.022, 2.833, -4.015], [-2.007, 2.833, -4.015], [-8.029, 4.245, -4.015], [-4.015, 4.245, -4.015], [0.0, 4.245, -4.015], [-8.029, 0.0, -2.007], [-10.037, 1.422, -2.007], [-4.015, 0.0, -2.007], [-6.022, 1.422, -2.007], [0.0, 0.0, -2.007], [-2.007, 1.422, -2.007], [-10.037, 2.833, 0.0], [-6.022, 2.833, 0.0], [-2.007, 2.833, 0.0], [-8.029, 4.245, 0.0], [-4.015, 4.245, 0.0], [0.0, 4.245, 0.0], [-8.029, 0.0, 2.007], [-10.037, 1.422, 2.007], [-4.015, 0.0, 2.007], [-6.022, 1.422, 2.007], [0.0, 0.0, 2.007], [-2.007, 1.422, 2.007], [-10.037, 2.833, 4.015], [-6.022, 2.833, 4.015], [-2.007, 2.833, 4.015], [-8.029, 4.245, 4.015], [-4.015, 4.245, 4.015], [0.0, 4.245, 4.015], [-8.029, 0.0, 6.022], [-10.037, 1.422, 6.022], [-4.015, 0.0, 6.022], [-6.022, 1.422, 6.022], [0.0, 0.0, 6.022], [-2.007, 1.422, 6.022], [-3.999, 4.207, 7.957], [-8.049, 4.207, 7.958], [-0.003, 4.257, 8.114], [-6.024, 2.867, 8.0], [-10.064, 2.81, 8.078], [-1.984, 2.809, 8.079], [-4.072, 5.74, 9.814], [-7.978, 5.74, 9.814], [-6.025, 1.562, 10.038], [-12.046, 5.626, 10.211], [-10.008, 1.397, 10.114], [-2.042, 1.397, 10.115], [-7.259, 4.693, 11.93], [-4.792, 4.693, 11.929], [-9.497, 1.884, 12.49], [-2.555, 1.884, 12.49], [-6.026, 1.858, 12.598], [-12.049, 4.75, 12.624], [-4.254, 3.231, 13.716], [-7.799, 3.231, 13.716], [-7.798, 0.484, 13.749], [-4.254, 0.484, 13.749], [-10.66, 3.304, 14.046], [-1.393, 3.304, 14.048], [-1.397, 0.488, 14.094], [-10.656, 0.488, 14.092], [-6.026, 4.702, 15.716], [-6.026, 1.879, 15.748], [-8.991, 1.896, 15.884], [-3.063, 1.896, 15.884], [-9.039, 4.709, 15.897], [-3.015, 4.709, 15.897], [-12.048, 1.901, 16.096], [-12.048, 4.715, 16.196], [-4.599, 0.466, 17.736], [-1.634, 3.305, 17.918], [-10.414, 0.483, 17.898], [-7.45, 3.302, 17.753], [-1.639, 0.484, 17.897], [-10.418, 3.304, 17.918], [-7.454, 0.466, 17.736], [-4.603, 3.302, 17.753], [-3.171, 4.73, 19.727], [-12.049, 1.888, 19.729], [-8.881, 4.729, 19.728], [-6.027, 1.876, 19.728], [-3.172, 1.887, 19.728], [-12.048, 4.741, 19.731], [-8.881, 1.887, 19.728], [-6.027, 4.721, 19.728], [-4.6, 0.466, 21.718], [-1.637, 3.304, 21.538], [-10.411, 0.483, 21.558], [-7.449, 3.301, 21.702], [-1.642, 0.483, 21.558], [-10.416, 3.304, 21.538], [-7.453, 0.465, 21.719], [-4.604, 3.302, 21.701]]}}], "notes_on_the_results": {"notes": ["in 1 of its 2 cells the two crystals have mixed, so the interface isn't abrupt: the barrier there is that of the mixed layer found, and not of the contact's own crystal and face, and the interface energy includes the heat of that reaction, as far as this thin cell and short search let it go", "the search could add or remove atoms at the chemical potentials given, as if from a reservoir, and the interface energy includes what that gained; had the two crystals been their only source, with pure elements left over or the alloy's proportions shifted, the same cells would give 0.24 J/m², or less if those elements reacted in turn"]}, "run_times": ["structure search with the learned potential PET-MAD, 3 runs (89 to 134 atoms): 574 to 749 s each on 16 vCPUs (AMD EPYC).", "r²SCAN relaxation in our DFT code, 2 runs (89 to 134 atoms): 55 to 248 s each on 16 vCPUs (AMD EPYC, Intel Xeon).", "r²SCAN single point in our DFT code (89 atoms): 313 s on 16 vCPUs (Intel Xeon).", "r²SCAN single point in our DFT code (134 atoms): 185 s on 16 vCPUs (Intel Xeon)."]}